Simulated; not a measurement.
{"formula": "KMgAuSe2", "space_group": "Cmme", "property": "Bader charges", "method": {"name": "r²SCAN+rVV10, with Bader's analysis of the density", "program": "our DFT code", "known_error": "In our tests on over 100 crystals, our DFT code's and VASP's mean charges of an element differed by 0.01 e in the median, and by about 0.3 e at most, in perchlorates, where our DFT code's match a calculation with all the electrons."}, "notes": ["A Bader charge is not an oxidation state: in a salt it's usually smaller, and in an alloy it also counts how the atoms share the space.", "Our own script averages the atoms' charges, and gives any maximum of the density on a bond between two like atoms of a non-metal or metalloid to those atoms.", "The values leave out spin–orbit coupling.", "The remaining notes are on the crystal's structure and ground state.", "The gap in r²SCAN+rVV10 is typically 20 to 30% too narrow, by our tests.", "With spin–orbit coupling a gap in r²SCAN+rVV10 is usually too narrow, so it needn't be nearer the real one than the gap without."], "structure": {"cell": {"a": 6.426, "b": 14.112, "c": 5.847}, "sites": [["K", "4g", 0, 0.25, 0.2842], ["Mg", "4a", 0.25, 0, 0], ["Au", "4d", 0, 0, 0.5], ["Se", "8m", 0, 0.1198, 0.7985]], "relaxed_in": "r²SCAN+rVV10", "starting_structure": "a calculated one, made by putting other elements into a structure from the Materials Project or the Crystallography Open Database and relaxing it with the learned potential PET-OMat"}, "values": {"mean_charges_e": {"K": 0.84, "Mg": 1.65, "Au": -0.2, "Se": -1.15}, "mean_basin_volumes_Å3": {"K": 22.8, "Mg": 6.3, "Au": 28.2, "Se": 37.6}}, "ground_state": {"method": "r²SCAN+rVV10", "program": "our DFT code", "energy_above_hull_meV_per_atom": 16, "magnetic_order": "none"}, "run_times": {"this_property": ["Our DFT code, r²SCAN+rVV10 single point with Bader charges (10 atoms, 160 k-points): 27 s on 4 vCPUs (Intel Xeon)."]}}